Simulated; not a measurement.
{"step": "CH3CCH* → CH3CC* + H*", "face": "Mo₅Si₃(110)", "about": "Part of a network of reactions for the thermal atomic layer deposition of Mo5Si3 on itself. The slab was cut from the crystal at rev-vdW-DF2's lattice (a = 9.661, c = 4.905 Å), and is 6.8 Å thick, with its lowest 39% of atoms held and Si outermost. In rev-vdW-DF2 it had the lowest surface energy of 18 endings of 3 low-index faces that aren't polar, each in its smallest cell, at chemical potentials midway between those of the film's equilibria with its two neighbouring solids. In rev-vdW-DF2's tests of this slab with Cl, CO and an adatom, a finer k-mesh than the energies' moved an energy of adsorption by up to 0.01 eV (0.7%), a wider cell (where the site was the same) by 0.010 eV (0.5%), and more held layers by 0.11 eV (5.8%), where the percentages are of those energies' mean size.", "method": "Plane-wave PAW DFT in our DFT code. rev-vdW-DF2 made the structures and vibrations, from starts that learned potentials proposed, and r²SCAN+rVV10, optB88-vdW and RPBE are single points on those structures. optB88-vdW is close kin to rev-vdW-DF2, so their agreement shows little, and RPBE has no dispersion, so it binds large fragments too weakly. A star marks what is adsorbed. Each fragment is alone in its cell on a clean face, where a film that grows is crowded and rough. Energies are electronic, with no zero-point energy unless they say so. The slab is Mo30Si24, with its lowest 21 atoms held, in a cell of 1.01 nm² by 22.5 Å, with a dipole correction. Its k-mesh is 2×2 shifted for structures and 3×3 for energies, which are extrapolated from a Gaussian smearing of 0.2 eV. Each energy had a search for lower electronic states. rev-vdW-DF2's also tested for a magnet, and the other methods have spin only where it found one. Wavenumbers are with the slab held still, so by the reduced mass the stretch of a bond to one of its atoms is too low, by up to about half where that atom is much the lighter. Reactants and products are each at their lowest found, and apart, from runs that aren't among those timed here. Free molecules and solids were relaxed in rev-vdW-DF2 too, in cells and meshes of their own, and each method has one cutoff for them and the slab. Atoms count as bonded within 1.22 times the sum of their covalent radii plus 0.1 Å, and hollows of different stacking aren't told apart.", "search": "The learned potential PET-MAD began 18 scans and 40 guesses with the bonds half made, and refined the lowest, which it also tried at 24 other places. Another learned potential climbed from 32 copies of the lowest tops. DFT tried 3 of the lowest paths, and a lower one may exist. Moves between sites and conformers are taken to be faster than the step. One calculator jumped between all these structures, which is the likely cause of any warning on its trajectory's energy.", "known_errors": ["Against 15 barriers of small molecules on Ru, Rh, Ir and NiAl, derived from measurements (three are those of functionals that match molecular beams, one of them RPBE), the mean absolute error was 0.41 eV (46% of the mean size) in rev-vdW-DF2, 0.50 (55%) in r²SCAN+rVV10, 0.35 (39%) in optB88-vdW and 0.16 (18%) in RPBE. On average rev-vdW-DF2 put the 7 from the gas 0.56 eV (77%) too low, the 5 splittings on the surface 0.29 eV (31%) too low and the 3 recombinations 0.28 eV (22%) too high. In rev-vdW-DF2, 29 differences between them of over 0.2 eV (0.87 on average) were 58% off, and 86% had the right sign. So rev-vdW-DF2 missed our pass mark (0.2 eV and 25%, with differences under 50% off and 85% right in sign). RPBE met it. Trends between faces are barely tested. No measured case had a halogen, a precursor or a large ligand, or was on Mo or a silicide.", "A random 162 steps were searched again on PET-MAD alone, about three times as hard and from another seed. In rev-vdW-DF2 its top was over 0.1 eV lower (about 14% of a typical barrier) in 24, and that much higher in 11. Only 10 of the lower ones were converged saddles that lead to the products, and those were at most 0.5 eV lower.", "As a test of the program alone, VASP made r²SCAN+rVV10 single points on the same structures for 1099 steps of smaller fragments without spin. Its barriers differed from our DFT code's by a mean 0.004 eV (0.6% of their mean size), and by at most 0.03."], "outcome": "The top is a saddle that was converged on DFT's forces, with a negative curvature along its mode. DFT relaxations from its two sides gave the structures before and after it. Those could stop at 0.05 eV/Å, so either may be a shelf and no true minimum.", "top_above_the_reactants_eV": {"rev-vdW-DF2": 1.5, "r²SCAN+rVV10": 1.61, "optB88-vdW": 1.58, "RPBE": 1.58, "range": "0.11 eV, 7% of their mean size (0.11 eV without RPBE)"}, "top_above_the_free_molecule_eV": {"rev-vdW-DF2": -1.16, "r²SCAN+rVV10": -1.26, "optB88-vdW": -1.02, "RPBE": -0.23, "range": "1.03 eV, 112% of their mean size (0.24 eV without RPBE)", "signs": "agree"}, "reaction_energy_eV": {"rev-vdW-DF2": 0.32, "r²SCAN+rVV10": 0.38, "optB88-vdW": 0.35, "RPBE": 0.4, "range": "0.08 eV, 22% of their mean size (0.06 eV without RPBE)", "signs": "agree"}, "rates": {"about": "By transition-state theory, at kT/h over the highest in free energy of the top and the two sides, with no tunnelling, diffusion or count of equivalent paths. Where two fragments meet, a constant is per site, and is to be multiplied by both coverages. The adsorbate's atoms vibrate harmonically on a rigid slab, with imaginary modes and those under 50 cm⁻¹ raised to that, which understates the entropy of what is loosely bound.", "°C": [200, 300, 400], "forward": {"rev-vdW-DF2_zero_point_change_to_the_top_eV": -0.19, "rev-vdW-DF2_prefactor_over_the_top_at_300_°C_per_s": "2.0e+13", "log10_rate_constant_per_s": {"rev-vdW-DF2": [-0.8, 1.8, 3.6], "r²SCAN+rVV10": [-1.9, 0.8, 2.8], "optB88-vdW": [-1.6, 1.0, 2.9], "RPBE": [-1.6, 1.1, 3.0], "range": [1.1, 1.0, 0.8], "range_without_RPBE": [1.1, 1.0, 0.8]}}, "backward": {"rev-vdW-DF2_zero_point_change_to_the_top_eV": -0.05, "rev-vdW-DF2_prefactor_over_the_top_at_300_°C_per_s": "3.4e+12", "log10_rate_constant_per_s": {"rev-vdW-DF2": [0.4, 2.6, 4.1], "r²SCAN+rVV10": [-0.1, 2.1, 3.7], "optB88-vdW": [-0.2, 2.1, 3.6], "RPBE": [0.5, 2.6, 4.1], "range": [0.7, 0.5, 0.5], "range_without_RPBE": [0.6, 0.5, 0.5]}}, "from_the_gas": {"about": "Of an ideal gas that is trapped at every collision, and then either leaves or takes this step, on 15 sites a nm².", "collisions_per_site_and_s_at_10_Pa": [13000.0, 12000.0, 11000.0], "log10_chance_per_collision": {"rev-vdW-DF2": [0.0, 0.0, 0.0], "r²SCAN+rVV10": [0.0, 0.0, 0.0], "optB88-vdW": [0.0, 0.0, 0.0], "RPBE": [-1.2, -1.6, -2.0], "range": [1.2, 1.6, 2.0], "range_without_RPBE": [0.0, 0.0, 0.0]}}}, "in_rev-vdW-DF2": {"apart": {"CH3CCH*": "C to 1 Mo and 1 Si (×2)", "CH3CC*": "C to 2 Mo and 1 Si; C to 2 Mo", "H*": "H to 2 Mo"}, "along_the_path": {"before": {"eV_against_the_top_on_the_structures_mesh": -1.35, "parting_C1–H2_Å": 1.1, "bonded": "C to 1 Mo and 1 Si; C to 2 Mo"}, "top": {"eV_against_the_top_on_the_structures_mesh": 0.0, "parting_C1–H2_Å": 1.53, "bonded": "C to 2 Mo and 1 Si; H to 1 Mo and 1 Si; C to 2 Mo"}, "after": {"eV_against_the_top_on_the_structures_mesh": -0.29, "parting_C1–H2_Å": 2.48, "bonded": "C to 2 Mo and 1 Si; H to 1 Mo and 1 Si; C to 2 Mo"}}, "at_the_top": {"bonds_to_the_slab_Å": {"C1–Si(s)": [1.88], "C1–Mo(s)": [2.19, 2.37], "H2–Mo(s)": [1.86], "H2–Si(s)": [1.88], "C3–Mo(s)": [2.07, 2.53]}, "own_bonds_Å": {"C1–C3": 1.37, "C3–C4": 1.49, "C4–H5": 1.1, "C4–H6": 1.1, "C4–H7": 1.1}, "bader_charge_e": -1.35, "bader_charges_e": {"C1": -1.03, "H2": -0.13, "C3": -0.33, "C4": 0.05, "H5": 0.02, "H6": 0.04, "H7": 0.02}, "work_function_eV": {"clean": 4.92, "with_it": 4.5}, "d_band_centre_of_the_bonded_atoms_when_clean_eV": -0.32, "largest_move_of_a_slab_atom_Å": 0.16, "wavenumbers_cm-1": "1001i 99 155 157 305 325 384 452 547 778 925 975 1043 1315 1337 1403 1420 1444 2916 2974 3012", "structure_Å": "C1 0.00 0.00 0.44; H2 -1.05 -1.12 0.51; C3 1.21 -0.43 0.92; C4 1.63 -0.96 2.24; H5 2.53 -1.60 2.16; H6 1.89 -0.11 2.89; H7 0.82 -1.53 2.73; Si(s) -0.89 1.09 -0.81; Mo(s) 1.96 0.30 -0.86; Mo(s) 0.02 -1.73 -0.89; Si(s) -2.32 -2.42 0.02"}}, "notes": ["No barrier was sought between the gas and its adsorbed state."], "run_times": ["a search for a fragment's poses with the learned potential PET-MAD (61 atoms): 309 s on 16 vCPUs (Intel Xeon).", "a search for a step's saddles with the learned potential PET-MAD (61 atoms): 737 s on 16 vCPUs (AMD EPYC).", "rev-vdW-DF2 search for a saddle and its ends in our DFT code, with the learned potential PET-MAD choosing the steps, 2 runs (61 atoms): 352 to 534 s each on 16 vCPUs (AMD EPYC).", "rev-vdW-DF2 relaxation of a slab in our DFT code (54 atoms): 20 s on 16 vCPUs (AMD EPYC).", "rev-vdW-DF2 single point on a slab in our DFT code, with a search for lower electronic states, 3 runs (54 to 61 atoms): 14 to 143 s each on 16 vCPUs (AMD EPYC, Intel Xeon).", "r²SCAN+rVV10 single point on a slab in our DFT code, with a search for lower electronic states, 2 runs (54 to 61 atoms): 82 to 105 s each on 16 vCPUs (AMD EPYC, Intel Xeon).", "optB88-vdW single point on a slab in our DFT code, with a search for lower electronic states, 2 runs (54 to 61 atoms): 19 to 34 s each on 16 vCPUs (AMD EPYC).", "RPBE single point on a slab in our DFT code, with a search for lower electronic states, 2 runs (54 to 61 atoms): 16 to 29 s each on 16 vCPUs (AMD EPYC).", "searches for saddles and their ends with a learned potential, and not DFT (61 atoms): 21 s on one shared H100.", "rev-vdW-DF2 force constants of an adsorbate by finite differences in our DFT code, 2 runs (61 atoms): 180 to 212 s each on 16 vCPUs (AMD EPYC)."]}